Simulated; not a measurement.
{"material": "amorphous SiO₂/largely crystalline HfO₂ with an oxide layer of 75% Al and 25% V", "family": "dipole layers between amorphous silica and largely crystalline hafnia", "design": {"dopant": "V", "codopant": "Al", "share": 75}, "added_cations_1e14_per_cm2": {"Al": 5.44, "V": 1.81}, "method": "Learned potentials made this structure. NEP89 quenched the two films, and PET-MAD relaxed them, and then, with every mass set to 25 u, melted the middle of the stack at 5000 K, held it at 3200 K for 4.5 ps, cooled it to 1400 K in 9 ps and then to 100 K, and relaxed it. r²SCAN at 500 eV (PAW, Γ point, dipole correction) then relaxed it for up to 12 steps, towards 0.12 eV/Å. Atoms tagged 0 stayed where the potentials put them, and those tagged 2 moved as one body. The undoped stacks' and crystalline oxides' values were calculated beforehand in the DFT code, with the same PAW files. A threshold shift is the vacuum step of a blank, which is the same stack with a layer of HfO₂, less this stack's.", "check_against_measurements": "This method missed its check: for six elements, differences between mean shifts were 0.32 V off, where 0.25 was allowed and predicting no change gives 0.44. That supports a large change's direction, and not its size. The other quantities are unchecked. Measured with Al alone, in other stacks: +40 mV for each 10¹⁴/cm² (Suarez-Segovia et al., IEEE Electron Device Letters), and +0.12 V for 0.56 nm of its oxide (Zheng et al., IEEE Transactions on Electron Devices, 2022). No measured shift was compared for V.", "limits": "There is no silicon channel, gate metal or fixed charge, and the layer was put at the interface by hand. The potentials have no explicit long-range electrostatics. PET-MAD's energies favour large dipoles more than r²SCAN's do, so it probably exaggerates differences between layers. The slab's free faces can set its gap. The melt's height is fixed by an assumed volume for each oxide, which the added thickness mostly repeats.", "note": "This is one small glass. Its step scatters from glass to glass by 0.6 to 1.2 V, depending on the layer, so only the mean of many is a prediction. A state's shares are as the DFT code divides it among the atoms, and another division would give other shares.", "zero_of_the_shifts": "The blank only adds HfO₂ to HfO₂, which should shift nothing, yet its vacuum step lies 0.26 ± 0.05 V from that of the stack with no layer, for an unknown cause. So the zero of these shifts is unsure by about that much, and those from the blank were mostly more negative than the measured ones.", "threshold_shift_of_all_cells_V": {"mean": 0.284, "standard_error": 0.077, "cells": 127, "mean_from_the_stack_with_no_layer": 0.555}, "r2SCAN": {"vacuum_step_hafnia_less_silica_eV": -2.292, "slab_gap_eV": 1.201, "highest_filled_state_shares": {"O": 0.95, "Si": 0.03, "Hf": 0.0, "Al": 0.02, "V": 0.0}, "lowest_empty_state_shares": {"O": 0.25, "Si": 0.0, "Hf": 0.03, "Al": 0.01, "V": 0.72}, "threshold_shift_V": 0.289, "largest_force_left_eV_per_angstrom": 0.107, "dopants": {"Al": {"effective_coordination_number": 3.84, "oxygen_bond_angstrom": 1.753, "share_of_its_oxygens_on_Si": 0.57, "share_of_its_oxygens_on_Hf": 0.38}, "V": {"effective_coordination_number": 3.84, "oxygen_bond_angstrom": 1.72, "share_of_its_oxygens_on_Si": 0.25, "share_of_its_oxygens_on_Hf": 0.5}}, "Si_O_Si_bridges": 40, "oxygens_on_one_Si": 16, "O_O_bonds": 0}, "structure_from_the_learned_potentials": {"cell_angstrom": [10.5, 10.5, 30.0], "elements": "O O Si O Si Si Si O O O O Si O O O O O O O Si O Si O Si O Si Si O O Si O Si O O O O O Si O O Si O Si Si O O Si O O O O Si Si O O O Si O Si O O O O O O O O Si O Si Si O Hf O O Hf O Hf O O Hf O Hf O O O O O Hf Hf O O Hf O O O O Hf O O Hf O O O O O O O Hf Hf O O O O Hf O Hf O Hf Hf O O Hf Hf Hf O O Hf O O Hf O Hf O O O O Hf O Hf O O O O O Al O Al V O O O O O O O O O O V Al O Al O Al Al", "tags": "0111000110110110100101010110110110111100010001011111101100011000100111012211111112222121122112112121121111221221212222211222112122222111221121211111111111111111111111", "positions_angstrom": [[1.367, 3.552, 9.463], [2.451, 5.654, 11.085], [7.018, 4.684, 9.974], [3.301, 3.132, 11.345], [2.68, 0.043, 7.668], [1.785, 3.06, 7.967], [7.221, 2.867, 6.352], [4.33, 9.337, 13.683], [8.814, 8.954, 11.291], [1.906, 1.447, 7.9], [6.331, 9.569, 12.03], [3.813, 7.825, 13.942], [5.672, 4.278, 9.055], [1.396, 5.595, 14.552], [4.558, 6.566, 13.348], [3.459, 10.0, 9.014], [6.784, 4.881, 15.239], [0.466, 3.497, 7.042], [2.461, 7.602, 8.994], [1.802, 1.875, 14.854], [6.526, 1.433, 5.951], [2.229, 7.177, 11.673], [8.234, 2.994, 7.704], [7.549, 9.941, 11.004], [9.153, 5.465, 6.974], [7.165, 6.588, 14.857], [6.009, 0.879, 15.995], [6.089, 9.77, 7.185], [7.696, 1.02, 11.207], [5.496, 10.354, 13.191], [8.081, 5.749, 9.292], [10.431, 8.945, 11.216], [9.572, 1.845, 12.619], [5.876, 3.805, 6.565], [2.762, 10.151, 18.709], [0.634, 7.492, 11.468], [6.144, 5.436, 11.056], [1.994, 4.079, 10.977], [10.291, 7.312, 8.287], [7.688, 7.738, 7.762], [4.943, 3.433, 7.875], [9.134, 9.914, 13.993], [8.811, 6.591, 8.095], [9.366, 3.856, 6.822], [3.839, 0.305, 6.52], [3.467, 8.147, 11.105], [5.399, 0.698, 6.917], [4.882, 3.938, 13.36], [7.339, 3.051, 13.092], [8.495, 7.255, 15.412], [2.342, 7.628, 13.238], [0.535, 4.405, 13.82], [8.165, 2.409, 11.871], [5.242, 8.067, 8.975], [7.978, 3.494, 10.638], [0.833, 3.21, 14.993], [3.756, 8.474, 9.546], [8.5, 3.417, 5.432], [6.584, 8.789, 8.352], [4.911, 1.265, 12.56], [1.01, 3.978, 12.311], [1.533, 9.385, 7.371], [3.312, 3.668, 7.665], [7.314, 9.8, 9.401], [6.346, 0.193, 14.554], [0.505, 9.265, 9.764], [5.182, 1.82, 8.107], [10.141, 0.44, 13.29], [8.673, 2.621, 15.573], [4.054, 2.635, 12.707], [1.046, 8.33, 8.55], [0.471, 10.139, 12.144], [8.444, 9.728, 23.033], [4.946, 0.663, 24.561], [6.385, 6.411, 17.815], [9.905, 3.261, 16.873], [9.119, 9.598, 16.798], [5.223, 5.777, 19.385], [8.456, 9.14, 20.889], [4.961, 9.572, 20.891], [9.875, 2.639, 20.329], [10.191, 5.596, 22.752], [1.439, 4.476, 23.037], [3.194, 0.34, 22.749], [3.192, 5.587, 22.742], [3.873, 4.436, 16.115], [10.194, 0.345, 22.741], [9.771, 1.792, 18.252], [1.136, 5.537, 19.137], [6.694, 7.063, 24.134], [1.442, 0.662, 24.562], [3.654, 2.273, 18.345], [5.612, 8.168, 17.237], [1.439, 3.104, 24.512], [3.318, 7.654, 15.536], [1.446, 3.881, 17.451], [4.938, 3.105, 24.515], [8.242, 5.295, 18.917], [3.191, 3.061, 22.555], [0.551, 8.168, 15.36], [6.564, 2.754, 20.506], [8.441, 5.915, 24.568], [1.381, 1.812, 20.21], [3.362, 4.742, 18.836], [1.603, 4.384, 20.805], [10.087, 4.152, 19.063], [10.192, 8.318, 22.555], [6.692, 8.317, 22.551], [6.603, 8.381, 20.495], [10.193, 7.066, 24.14], [4.943, 5.914, 24.557], [4.774, 7.052, 20.832], [10.194, 3.069, 22.554], [8.402, 4.091, 20.87], [3.194, 7.06, 24.13], [3.193, 8.313, 22.546], [10.194, 1.812, 24.135], [6.694, 0.344, 22.744], [6.694, 1.81, 24.139], [3.273, 2.972, 20.453], [8.162, 1.524, 20.205], [8.444, 0.662, 24.561], [1.443, 9.727, 23.033], [3.193, 1.81, 24.14], [10.321, 8.3, 20.441], [6.543, 4.062, 18.975], [8.442, 8.357, 24.507], [3.374, 8.433, 20.292], [4.942, 8.355, 24.504], [8.445, 3.104, 24.509], [4.942, 4.472, 23.036], [6.694, 5.592, 22.745], [8.443, 4.479, 23.039], [4.873, 4.303, 20.916], [2.443, 1.56, 16.304], [1.689, 7.192, 20.129], [1.445, 8.356, 24.506], [4.944, 9.726, 23.033], [4.85, 1.783, 20.571], [8.489, 0.092, 18.245], [1.445, 5.914, 24.563], [8.856, 4.889, 17.083], [6.688, 3.065, 22.558], [6.863, 9.109, 18.579], [4.841, 10.366, 16.728], [3.456, 0.674, 17.471], [5.354, 2.314, 15.722], [1.348, 0.176, 19.592], [1.652, 6.968, 15.631], [9.821, 6.65, 19.41], [10.342, 9.864, 19.19], [7.105, 0.982, 17.15], [7.2, 6.321, 13.294], [1.562, 9.549, 20.959], [0.811, 0.732, 14.396], [1.471, 6.469, 17.244], [9.498, 4.719, 13.922], [5.952, 7.544, 15.398], [2.937, 2.284, 13.818], [3.103, 3.679, 17.414], [8.118, 3.806, 14.444], [7.121, 6.499, 20.16], [9.338, 8.772, 15.306], [4.17, 7.626, 18.508], [5.281, 3.919, 15.13], [5.764, 5.575, 12.664]]}, "structure_after_r2SCAN": {"cell_angstrom": [10.5, 10.5, 30.0], "elements": "O O Si O Si Si Si O O O O Si O O O O O O O Si O Si O Si O Si Si O O Si O Si O O O O O Si O O Si O Si Si O O Si O O O O Si Si O O O Si O Si O O O O O O O O Si O Si Si O Hf O O Hf O Hf O O Hf O Hf O O O O O Hf Hf O O Hf O O O O Hf O O Hf O O O O O O O Hf Hf O O O O Hf O Hf O Hf Hf O O Hf Hf Hf O O Hf O O Hf O Hf O O O O Hf O Hf O O O O O Al O Al V O O O O O O O O O O V Al O Al O Al Al", "tags": "0111000110110110100101010110110110111100010001011111101100011000100111012211111112222121122112112121121111221221212222211222112122222111221121211111111111111111111111", "positions_angstrom": [[1.367, 3.552, 9.463], [2.438, 5.717, 11.077], [7.001, 4.712, 9.964], [3.318, 3.217, 11.295], [2.68, 0.043, 7.668], [1.785, 3.06, 7.967], [7.221, 2.867, 6.352], [4.323, 9.473, 13.65], [8.817, 8.987, 11.305], [1.906, 1.447, 7.9], [6.335, 9.656, 12.025], [3.85, 7.949, 13.917], [5.672, 4.278, 9.055], [1.336, 5.727, 14.516], [4.576, 6.665, 13.354], [3.459, 10.0, 9.014], [6.796, 5.03, 15.128], [0.466, 3.497, 7.042], [2.461, 7.602, 8.994], [1.821, 2.025, 14.79], [6.526, 1.433, 5.951], [2.228, 7.232, 11.689], [8.234, 2.994, 7.704], [7.562, 9.975, 10.993], [9.153, 5.465, 6.974], [7.219, 6.739, 14.759], [6.019, 1.049, 15.942], [6.089, 9.77, 7.185], [7.756, 1.051, 11.175], [5.505, 10.474, 13.158], [8.081, 5.749, 9.292], [10.431, 8.985, 11.222], [9.615, 1.944, 12.57], [5.876, 3.805, 6.565], [2.757, 10.334, 18.633], [0.632, 7.543, 11.525], [6.124, 5.502, 11.015], [1.996, 4.138, 10.946], [10.291, 7.312, 8.287], [7.688, 7.738, 7.762], [4.943, 3.433, 7.875], [9.165, 10.059, 13.978], [8.811, 6.591, 8.095], [9.366, 3.856, 6.822], [3.839, 0.305, 6.52], [3.466, 8.185, 11.111], [5.399, 0.698, 6.917], [4.916, 4.056, 13.288], [7.345, 3.063, 13.073], [8.58, 7.353, 15.3], [2.365, 7.714, 13.253], [0.512, 4.519, 13.761], [8.182, 2.449, 11.844], [5.242, 8.067, 8.975], [7.959, 3.536, 10.632], [0.818, 3.331, 14.926], [3.756, 8.474, 9.546], [8.5, 3.417, 5.432], [6.584, 8.789, 8.352], [4.921, 1.372, 12.507], [1.022, 4.047, 12.285], [1.533, 9.385, 7.371], [3.312, 3.668, 7.665], [7.314, 9.8, 9.401], [6.35, 0.338, 14.514], [0.505, 9.265, 9.764], [5.182, 1.82, 8.107], [10.182, 0.549, 13.244], [8.68, 2.743, 15.526], [4.083, 2.753, 12.654], [1.046, 8.33, 8.55], [0.48, 10.208, 12.106], [8.443, 9.937, 22.951], [4.945, 0.872, 24.479], [6.37, 6.594, 17.716], [9.907, 3.42, 16.799], [9.077, 9.71, 16.758], [5.218, 5.974, 19.297], [8.454, 9.341, 20.798], [4.948, 9.768, 20.81], [9.876, 2.837, 20.25], [10.191, 5.805, 22.67], [1.439, 4.686, 22.955], [3.193, 0.549, 22.667], [3.192, 5.796, 22.661], [3.878, 4.61, 16.033], [10.193, 0.554, 22.659], [9.752, 1.969, 18.192], [1.132, 5.742, 19.067], [6.693, 7.272, 24.052], [1.441, 0.871, 24.48], [3.661, 2.449, 18.282], [5.589, 8.339, 17.138], [1.439, 3.313, 24.43], [3.375, 7.785, 15.519], [1.452, 4.039, 17.359], [4.938, 3.314, 24.434], [8.242, 5.491, 18.824], [3.191, 3.27, 22.473], [0.598, 8.342, 15.329], [6.565, 2.961, 20.429], [8.44, 6.125, 24.486], [1.377, 2.005, 20.139], [3.364, 4.921, 18.742], [1.607, 4.588, 20.731], [10.097, 4.347, 18.986], [10.192, 8.528, 22.473], [6.692, 8.526, 22.469], [6.591, 8.576, 20.414], [10.193, 7.275, 24.058], [4.942, 6.123, 24.475], [4.781, 7.252, 20.753], [10.193, 3.278, 22.472], [8.405, 4.296, 20.791], [3.193, 7.27, 24.048], [3.192, 8.522, 22.464], [10.194, 2.021, 24.053], [6.694, 0.553, 22.662], [6.693, 2.019, 24.057], [3.275, 3.169, 20.376], [8.159, 1.724, 20.161], [8.444, 0.871, 24.479], [1.442, 9.936, 22.951], [3.193, 2.019, 24.058], [10.321, 8.496, 20.361], [6.552, 4.257, 18.892], [8.442, 8.566, 24.425], [3.368, 8.626, 20.206], [4.942, 8.564, 24.423], [8.444, 3.313, 24.427], [4.942, 4.681, 22.954], [6.693, 5.801, 22.663], [8.443, 4.688, 22.957], [4.878, 4.507, 20.834], [2.451, 1.751, 16.255], [1.682, 7.387, 20.066], [1.445, 8.565, 24.424], [4.944, 9.935, 22.951], [4.855, 1.992, 20.513], [8.471, 0.243, 18.189], [1.444, 6.124, 24.481], [8.852, 5.041, 16.996], [6.687, 3.274, 22.476], [6.828, 9.284, 18.497], [4.847, 10.546, 16.668], [3.465, 0.855, 17.405], [5.367, 2.484, 15.675], [1.346, 0.373, 19.509], [1.684, 7.119, 15.55], [9.829, 6.851, 19.319], [10.349, 10.051, 19.11], [7.112, 1.162, 17.101], [7.217, 6.497, 13.193], [1.558, 9.753, 20.877], [0.88, 0.848, 14.32], [1.506, 6.633, 17.163], [9.47, 4.816, 13.817], [6.044, 7.742, 15.311], [2.978, 2.446, 13.79], [3.104, 3.845, 17.332], [8.116, 3.899, 14.377], [7.112, 6.706, 20.049], [9.362, 8.901, 15.266], [4.165, 7.804, 18.436], [5.28, 4.075, 15.057], [5.782, 5.715, 12.614]]}, "run_times": ["melt and quench of 2 cells with the learned potential PET-MAD, 64 runs (166 atoms): 2,394 to 5,449 s each on 4 vCPUs (AMD EPYC, Intel Xeon).", "r²SCAN relaxation, 128 runs (166 atoms): 111 to 646 s each on 16 vCPUs (AMD EPYC, Intel Xeon).", "HSE06 single point, 4 runs (166 atoms): 408 to 1,117 s each on 16 vCPUs (AMD EPYC, Intel Xeon)."]}